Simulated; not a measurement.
{"formula": "HgF", "space_group": "I4/mmm", "property": "relaxed structure and ground state", "method": {"name": "r²SCAN0", "program": "dft", "in_general": "The crystal is relaxed with density functional theory in a plane-wave PAW code, using r²SCAN0, a hybrid of r²SCAN with a quarter of exact exchange, with spin. DFT starts from a learned potential's guess (PET-MAD or PET-OMat) where that lies near the starting structure, and from the starting structure too where the guess goes far. A few collinear magnetic orders are tried wherever a moment survives, and the relaxation keeps the starting symmetry unless such an order lowers it. All this is at 0 K, for perfectly ordered crystals, without zero-point energy, spin–orbit coupling, a Hubbard U or long-range dispersion forces. Here r²SCAN relaxes each crystal first and searches its magnetic orders. r²SCAN0 then relaxes it again on a coarser k-mesh, and its energy is corrected to the usual mesh by the change that r²SCAN shows between the two. In HSE06, where we tested it, that leaves an error of about 2 meV per atom in an insulator, and up to 20 in a metal. Where both functionals give a crystal no moments and a gap of over 0.15 eV, and r²SCAN shows that the coarser mesh displaces its structure, that is corrected in the same way."}, "values": {"volume_Å3_per_atom": 18.36, "density_g_per_cm3": 9.93, "formation_energy_eV_per_atom": -1.406, "band_gap_eV": 3.26, "least_direct_gap_eV": 4.77, "magnetic_order": "none"}, "structure": {"cell": {"a": 3.664, "c": 10.939}, "sites": [["Hg", "4e", 0, 0, 0.1155], ["F", "4e", 0, 0, 0.3096]], "relaxed_in": "r²SCAN0", "starting_structure": "a measured one from the Crystallography Open Database", "before_relaxation": {"space_group": "I4/mmm", "cell": {"a": 3.66, "c": 10.9}, "sites": [["Hg", "4e", 0, 0, 0.111], ["F", "4e", 0, 0, 0.323]]}}, "measured": ["Measured at an unlisted temperature: a = 3.660 Å and c = 10.900 Å (Wyckoff, Crystal Structures, volume 1, 1963; COD 9008977). The relaxed volume is 0.6% larger. In the measured cell, the relaxed fractional coordinates put every atom within 0.15 Å of its measured place."], "notes_on_the_results": {"notes": ["Relaxed HgF: space group I4/mmm, 4 atoms in the primitive cell, 18.36 Å³ per atom, 9.93 g/cm³", "Neighbours: Hg has 5 F (1 at 2.12 and 4 at 2.72 Å) and 1 Hg at 2.53 Å. F has 5 Hg (1 at 2.12 and 4 at 2.72 Å).", "The strongest bonds, judged by their lengths, form separate Hg₂F₂ groups, and the shortest contact between those is Hg–F at 2.72 Å.", "Formation energy: −1.406 eV per atom, from bcc Hg (space group Im-3m; r²SCAN0 puts this form 18 meV per atom lower than α-Hg) and F₂ molecules.", "Magnetism: no moments.", "r²SCAN had relaxed the crystal to 18.48 Å³ per atom.", "Band gap (r²SCAN0): 3.26 eV, indirect, from the zone-boundary point k = (0.5, 0.5, 0.5) to the zone-boundary point k = (0, 0, 1). The least direct gap is 4.77 eV, at the zone-boundary point k = (0, 0, 1). On this structure r²SCAN's gap is 1.95 eV, and its least direct gap is 3.07 eV. Here k is in the reciprocal axes of the conventional cell."]}, "run_times": {"this_calculation": ["r²SCAN single point, 3 runs (4 atoms): from 3 s (147 k-points, spin-polarised) to 5 s (75 k-points) on 4 vCPUs, summing to 11 s.", "r²SCAN relaxation, 2 runs (4 atoms): 4 s (147 k-points, 7 steps) and 4 s (512 k-points, 2 steps) on 4 vCPUs (AMD EPYC).", "r²SCAN0 relaxation (4 atoms, 75 k-points, 8 steps): 11 s on 16 vCPUs (AMD EPYC).", "r²SCAN single point with band energies, 2 runs (4 atoms, 147 k-points): 4 s (bands at 13 k-points) and 5 s (bands at 87 k-points) on 4 vCPUs (Intel Xeon).", "r²SCAN0 single point with band energies (4 atoms, 147 k-points, bands at 3 k-points): 7 s on 16 vCPUs (AMD EPYC).", "Together these used 6.7 vCPU-minutes."]}}